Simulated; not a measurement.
{"formula": "SrAgSb", "space_group": "P6_3/mmc", "property": "electric field gradients and quadrupole couplings", "method": {"name": "r²SCAN+rVV10", "program": "dft", "known_error": "In our tests on 74 crystals, 83 quadrupole couplings of various elements lay typically 10% from the measured ones, and within 25% four times in five, though small ones can be far off."}, "notes": ["The gradients are for atoms at rest. Vzz is the tensor's principal value of largest size. A coupling is the size of eQVzz/h, for the isotope's tabulated quadrupole moment Q (Stone, IAEA, INDC(NDS)-0833, 2021).", "Spin–orbit coupling is left out, which can move the gradients at and beside Sb. In our tests it moved some heavy elements' by next to nothing, and Bi's in Bi₂Se₃ by over half.", "The remaining notes are on the crystal's structure and ground state.", "With spin–orbit coupling a gap in r²SCAN+rVV10 is usually too narrow, so it needn't be nearer the real one than the gap without."], "caution": "The crystal's structure or ground state is in some doubt; see the notes after the results.", "values": {"sites": {"Sr": {"Vzz_1e21_V_per_m2": 0.21, "asymmetry": 0.0, "isotope": "87Sr", "quadrupole_coupling_size_MHz": 1.55, "highest_NQR_line_MHz": 0.259}, "Ag": {"Vzz_1e21_V_per_m2": 16.1, "asymmetry": 0.0}, "Sb": {"Vzz_1e21_V_per_m2": -12.6, "asymmetry": 0.0, "Vzz_axis": "along c", "isotope": "121Sb", "quadrupole_coupling_size_MHz": 166, "highest_NQR_line_MHz": 49.7}}}, "structure": {"cell": {"a": 4.762, "c": 8.556}, "sites": [["Sr", "2a", 0, 0, 0], ["Ag", "2c", "1/3", "2/3", 0.25], ["Sb", "2d", "1/3", "2/3", 0.75]], "relaxed_in": "r²SCAN+rVV10", "starting_structure": "a calculated one from the Open Quantum Materials Database"}, "ground_state": {"method": "r²SCAN+rVV10", "program": "dft", "energy_above_hull_meV_per_atom": 0, "magnetic_order": "none"}, "notes_on_the_results": {"notes": ["By Löwdin's projections, Sb's p orbital along the axis of Vzz holds 1.46 electrons, and the two across it 1.32 each on average. These counts move charge from anions to cations, so they compare only between sites with like neighbours, and to about 0.03 electron. In our tests an imbalance of under 0.2 electron followed the gradient poorly.", "The remaining notes are on the crystal's structure and ground state.", "Learned potentials relaxed some other structures of this formula and put them higher, and DFT didn't calculate them, so one may still be lower.", "In r²SCAN+rVV10, a gap as narrow as this crystal's is often half the real one, or less."]}, "run_times": {"this_property": ["r²SCAN+rVV10 single point with electric field gradients (6 atoms, 320 k-points): 8 s on 4 vCPUs (AMD EPYC).", "r²SCAN+rVV10 single point (6 atoms, 320 k-points): 10 s on 4 vCPUs (AMD EPYC).", "Together these used 72 vCPU-seconds."]}}